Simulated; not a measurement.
{"formula": "PbMnTeO6", "space_group": "P312", "property": "refractive index and optical absorption", "method": {"name": "r²SCAN+U by independent particles, moved to HSE06's gap, without excitons, local fields, phonons or spin–orbit coupling", "program": "dft", "known_error": "We have no test on magnets, and in our tests on 54 other crystals with direct gaps over 1.2 eV, it missed the refractive index measured below the gap by 3% on average."}, "notes": ["In a magnet one shift for all transitions is crude, and those within an ion's own shell, which colour many such crystals, are missing. If p, d or f levels of Pb and Te form a band edge, spin–orbit coupling mixes them, which can brighten a weak or forbidden transition, though not one that parity forbids, and can shrink the spread between polarisations.", "Spin–orbit coupling, which is left out, narrows the band gap by an estimated 0.10 eV, and may move the onsets by as much.", "The onsets share the error of HSE06's gap. In our tests on 44 magnetic insulators of 3d metals, HSE06 missed the measured gap, mostly an edge of absorption, by 0.7 eV on average, and was usually too wide.", "The remaining notes are on the crystal's structure and ground state.", "In our tests on oxides, the gap in r²SCAN with a U missed measured ones by 0.5 eV on average, and was about as often too wide as too narrow.", "With spin–orbit coupling a gap in r²SCAN+U is usually too narrow, so it needn't be nearer the real one than the gap without.", "r²SCAN+U can choose the wrong magnetic order, or give one to a crystal that really has none."], "caution": "Some of these results are doubtful; see the notes after them.", "structure": {"cell": {"a": 5.104, "c": 5.441}, "sites": [["Pb", "1a", 0, 0, 0], ["Mn", "1d", "1/3", "2/3", 0.5], ["Te", "1f", "2/3", "1/3", 0.5], ["O", "6l", 0.0032, 0.3818, 0.6968]], "relaxed_in": "r²SCAN+U (U = 1.7 eV on Mn)", "starting_structure": "a calculated one from the Alexandria database"}, "values": {"refractive_index_at_long_wavelengths": 2.21, "electronic_permittivity": 4.91, "refractive_index_at_589_nm": 2.33, "refractive_index_at_589_nm_by_polarisation": {"across c": 2.35, "along c": 2.29}, "birefringence_at_long_wavelengths": 0.058, "birefringence_at_589_nm": 0.061, "abbe_number": 12, "onset_of_direct_absorption_at_1_per_μm_eV": 3.09, "onset_above_band_gap_eV": 0.53, "onset_of_direct_absorption_at_10_per_μm_eV": 3.28, "direct_absorption_at_589_nm_per_μm": 0, "efficiency_of_an_ideal_solar_cell_0.5_μm_thick_by_direct_absorption_percent": 3.1}, "ground_state": {"method": "r²SCAN+U", "program": "dft", "energy_above_hull_meV_per_atom": 0, "magnetic_order": "antiferromagnetic"}, "notes_on_the_results": {"notes": ["Every transition is moved up by 0.88 eV, which makes the least direct gap 3.01 eV, as in HSE06. The band gap in HSE06 is 2.57 eV, and without phonons nothing is absorbed between the two.", "The transition across r²SCAN+U's least direct gap is weak: its Kane energy 2|p|²/m is 0.20 eV, as a mean over polarisations (0.30 across c and 0.00 along c). The first transition at that point whose mean Kane energy is 1 eV or more lies 1.77 eV higher.", "Some polarisation reaches 1 per μm at 3.03 eV, and at 3.18 eV all of them do, a spread of 0.15 eV. By axis, it is first reached at 3.05 eV across c and 3.18 eV along c.", "Up to 10 eV, the mean ε₂, smoothed by 0.1 eV, has 5 peaks, of which the lowest in energy and the most prominent are 2.8 at 3.6 eV, 3.8 at 4.4 eV, 5.9 at 7.0 eV and 4.6 at 8.3 eV.", "Sunlight (AM1.5G) offers 5.4 mA/cm² above the band gap of 2.57 eV, of which a film 500 nm thick on a mirror, with no reflection at its front, absorbs 1.5 by direct transitions. With only the radiative loss of a perfect absorber with that gap, a film's efficiency would be 3.1%. With so indirect a gap a real film also absorbs with a phonon's help, as silicon does, and could be far more efficient.", "The order of its spins splits polarisations that the given structure makes alike, so the spread of the onsets is unsure, and the birefringence may owe something to that order."]}, "run_times": {"this_property": ["HSE06 single point with band energies (18 atoms, 32 k-points, bands at 1 k-point, spin-polarised): 84 s on 16 vCPUs (Intel Xeon).", "r²SCAN+U single point with independent-particle optics (18 atoms, 256 k-points, 145 bands, k·p interpolation between the k-points, spin-polarised): 6.4 min on 16 vCPUs (Intel Xeon).", "r²SCAN+U single point with independent-particle optics (18 atoms, 256 k-points, 1 k-point for the optics, 36 empty bands, spin-polarised): 61 s on 16 vCPUs (Intel Xeon).", "Together these used 2.4 vCPU-hours."]}}